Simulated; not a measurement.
{"step": "Zr(CH3O)(MeCp)2(CH3)* → Zr(cyclo[C(CH3)CHCCHCH])(CH3O)(MeCp)(CH3)* + H*", "abbreviations": {"MeCp": "methylcyclopentadienyl, C6H7"}, "face": "D0₂₃-ZrAl₃(110)", "about": "Part of a network of reactions for the thermal atomic layer deposition of ZrAl3 on itself. The slab was cut from the crystal at rev-vdW-DF2's lattice (a = 4.007, c = 17.296 Å), and is 8.6 Å thick, with its lowest 57% of atoms held and Al outermost. In rev-vdW-DF2 it had the lowest surface energy of 26 endings of 5 low-index faces that aren't polar, each in its smallest cell, at chemical potentials midway between those of the film's equilibria with its two neighbouring solids. In rev-vdW-DF2's tests of this slab with Cl, CO and an adatom, a finer k-mesh than the energies' moved an energy of adsorption by up to 0.03 eV (1.9%), a wider cell (where the site was the same) by 0.01 eV (0.7%), and more held layers by 0.05 eV (3.6%), where the percentages are of those energies' mean size. The film is taken to be this form of the crystal, though it may grow in another, or be amorphous.", "method": "Plane-wave PAW DFT in our DFT code. rev-vdW-DF2 made the structures and vibrations, from starts that learned potentials proposed, and r²SCAN+rVV10, optB88-vdW and RPBE are single points on those structures. optB88-vdW is close kin to rev-vdW-DF2, so their agreement shows little, and RPBE has no dispersion, so it binds large fragments too weakly. A star marks what is adsorbed. Each fragment is alone in its cell on a clean face, where a film that grows is crowded and rough. Energies are electronic, with no zero-point energy unless they say so. The slab is Al110Zr30, with its lowest 80 atoms held, in a cell of 2.45 nm² by 30 Å, with a dipole correction. Its k-mesh is 2×2 shifted for structures and 2×2 shifted for energies, which are extrapolated from a Gaussian smearing of 0.2 eV. Each energy had a search for lower electronic states. rev-vdW-DF2's also tested for a magnet, and the other methods have spin only where it found one. Wavenumbers are with the slab held still, so by the reduced mass the stretch of a bond to one of its atoms is too low, by up to about half where that atom is much the lighter. Reactants and products are each at their lowest found, and apart, from runs that aren't among those timed here. For a metal complex that any cycle doses, a whole silane, H2, O2, O3 and N2O, that is only among the forms in which it lands from the gas. Free molecules and solids were relaxed in rev-vdW-DF2 too, in cells and meshes of their own, and each method has one cutoff for them and the slab. Atoms count as bonded within 1.22 times the sum of their covalent radii plus 0.1 Å, and hollows of different stacking aren't told apart.", "search": "The learned potential PET-MAD began 18 scans and 40 guesses with the bonds half made, and refined the lowest, which it also tried at 24 other places. Another learned potential climbed from 32 copies of the lowest tops. DFT tried 4 of the lowest paths, and a lower one may exist. Moves between sites and conformers are taken to be faster than the step. One calculator jumped between all these structures, which is the likely cause of any warning on its trajectory's energy.", "known_errors": ["Against 15 barriers of small molecules on Ru, Rh, Ir and NiAl, derived from measurements (three are those of functionals that match molecular beams, one of them RPBE), the mean absolute error was 0.41 eV (46% of the mean size) in rev-vdW-DF2, 0.50 (55%) in r²SCAN+rVV10, 0.35 (39%) in optB88-vdW and 0.16 (18%) in RPBE. On average rev-vdW-DF2 put the 7 from the gas 0.56 eV (77%) too low, the 5 splittings on the surface 0.29 eV (31%) too low and the 3 recombinations 0.28 eV (22%) too high. In rev-vdW-DF2, 29 differences between them of over 0.2 eV (0.87 on average) were 58% off, and 86% had the right sign. So rev-vdW-DF2 missed our pass mark (0.2 eV and 25%, with differences under 50% off and 85% right in sign). RPBE met it. Trends between faces are barely tested. No measured case had a halogen, a precursor or a large ligand, or was on Mo or a silicide.", "In all 26 whole reactions that were checked against tabulated enthalpies (of metal halides, carbonyls and RuO₄), all four methods put the way from the gaseous precursor to the film too far uphill, by a mean 1.6 to 1.9 eV a molecule (47% to 57% of the mean size). Their spread doesn't show this error, and how it's shared among the steps is unknown.", "A random 162 steps were searched again on PET-MAD alone, about three times as hard and from another seed. In rev-vdW-DF2 its top was over 0.1 eV lower (about 14% of a typical barrier) in 24, and that much higher in 11. Only 10 of the lower ones were converged saddles that lead to the products, and those were at most 0.5 eV lower.", "As a test of the program alone, VASP made r²SCAN+rVV10 single points on the same structures for 1099 steps of smaller fragments without spin. Its barriers differed from our DFT code's by a mean 0.004 eV (0.6% of their mean size), and by at most 0.03."], "outcome": "The top is a saddle that was converged on DFT's forces, with a negative curvature along its mode. DFT relaxations from its two sides gave the structures before and after it. Those could stop at 0.05 eV/Å, so either may be a shelf and no true minimum.", "top_above_the_reactants_eV": {"rev-vdW-DF2": 0.9, "r²SCAN+rVV10": 0.94, "optB88-vdW": 0.98, "RPBE": 1.08, "range": "0.18 eV, 18% of their mean size (0.08 eV without RPBE)"}, "top_above_the_free_molecule_eV": {"rev-vdW-DF2": -0.4, "r²SCAN+rVV10": -0.48, "optB88-vdW": -0.49, "RPBE": 1.29, "range": "1.78 eV, 268% of their mean size (0.09 eV without RPBE)", "signs": "differ, but only by RPBE's"}, "reaction_energy_eV": {"rev-vdW-DF2": -0.37, "r²SCAN+rVV10": -0.39, "optB88-vdW": -0.39, "RPBE": -0.3, "range": "0.09 eV, 25% of their mean size (0.02 eV without RPBE)", "signs": "agree"}, "rates": {"about": "By transition-state theory, at kT/h over the highest in free energy of the top and the two sides, with no tunnelling, diffusion or count of equivalent paths. Where two fragments meet, a constant is per site, and is to be multiplied by both coverages. The adsorbate's atoms vibrate harmonically on a rigid slab, with imaginary modes and those under 50 cm⁻¹ raised to that, which understates the entropy of what is loosely bound.", "°C": [200, 300, 400], "forward": {"rev-vdW-DF2_zero_point_change_to_the_top_eV": -0.19, "rev-vdW-DF2_prefactor_over_the_top_at_300_°C_per_s": "6.4e+12", "log10_rate_constant_per_s": {"rev-vdW-DF2": [5.1, 6.5, 7.5], "r²SCAN+rVV10": [4.8, 6.2, 7.3], "optB88-vdW": [4.3, 5.8, 6.9], "RPBE": [3.3, 5.0, 6.2], "range": [1.8, 1.5, 1.3], "range_without_RPBE": [0.8, 0.7, 0.6]}}, "backward": {"rev-vdW-DF2_zero_point_change_to_the_top_eV": -0.05, "rev-vdW-DF2_prefactor_over_the_top_at_300_°C_per_s": "8.9e+12", "log10_rate_constant_per_s": {"rev-vdW-DF2": [-0.2, 2.1, 3.8], "r²SCAN+rVV10": [-0.8, 1.7, 3.4], "optB88-vdW": [-1.2, 1.3, 3.1], "RPBE": [-1.3, 1.2, 3.0], "range": [1.1, 0.9, 0.8], "range_without_RPBE": [1.0, 0.8, 0.7]}}, "from_the_gas": {"about": "Of an ideal gas that is trapped at every collision, and then either leaves or takes this step, on 15 sites a nm².", "collisions_per_site_and_s_at_10_Pa": [4700.0, 4300.0, 3900.0], "log10_chance_per_collision": {"rev-vdW-DF2": [-1.8, -2.7, -3.2], "r²SCAN+rVV10": [-1.0, -2.0, -2.6], "optB88-vdW": [-1.0, -1.9, -2.6], "RPBE": [-19.9, -17.6, -15.9], "range": [18.9, 15.7, 13.3], "range_without_RPBE": [0.8, 0.8, 0.6]}}}, "in_rev-vdW-DF2": {"apart": {"Zr(CH3O)(MeCp)2(CH3)*": "O to 1 Al", "Zr(cyclo[C(CH3)CHCCHCH])(CH3O)(MeCp)(CH3)*": "C to 1 Al; O to 1 Al", "H*": "H to 2 Al"}, "along_the_path": {"before": {"eV_against_the_top_on_the_structures_mesh": -0.86, "parting_C15–H16_Å": 1.09, "bonded": "O to 1 Al"}, "top": {"eV_against_the_top_on_the_structures_mesh": 0.0, "parting_C15–H16_Å": 1.44, "bonded": "C to 1 Al; H to 1 Al; O to 1 Al"}, "after": {"eV_against_the_top_on_the_structures_mesh": -1.16, "parting_C15–H16_Å": 2.71, "bonded": "C to 1 Al; H to 1 Al and 1 Zr; O to 1 Al"}}, "at_the_top": {"bonds_to_the_slab_Å": {"C15–Al(s)": [2.08], "H16–Al(s)": [1.85], "O36–Al(s)": [1.9]}, "own_bonds_Å": {"Zr1–C2": 2.29, "Zr1–C10": 2.56, "C6–C10": 1.5, "Zr1–C11": 2.52, "C10–C11": 1.43, "Zr1–C13": 2.48, "C11–C13": 1.41, "Zr1–C15": 2.47, "C13–C15": 1.44, "Zr1–C17": 2.49, "C10–C17": 1.41, "C15–C17": 1.45, "Zr1–C23": 2.62, "C19–C23": 1.5, "Zr1–C24": 2.57, "C23–C24": 1.42, "Zr1–C26": 2.51, "C24–C26": 1.42, "Zr1–C28": 2.51, "C26–C28": 1.42, "Zr1–C30": 2.56, "C23–C30": 1.43, "C28–C30": 1.42, "Zr1–O36": 2.18, "C32–O36": 1.44}, "bader_charge_e": -1.14, "bader_charges_e": {"Zr1": 2.02, "C2": -0.45, "C6": 0.04, "C10": -0.12, "C11": -0.16, "C13": -0.15, "C15": -0.65, "C17": -0.16, "C19": 0.03, "C23": -0.1, "C24": -0.12, "C26": -0.16, "C28": -0.15, "C30": -0.16, "C32": 0.44, "O36": -1.33}, "work_function_eV": {"clean": 4.21, "with_it": 3.53}, "largest_move_of_a_slab_atom_Å": 0.18, "wavenumbers_cm-1": "1179i 32 37 47 52 57 64 101 118 123 139 140 150 157 182 196 208 224 245 254 267 277 291 307 312 333 337 341 345 365 430 459 544 588 596 612 616 624 628 658 672 783 790 797 832 842 844 852 859 881 925 936 959 966 970 1010 1012 1020 1029 1040 1045 1061 1105 1124 1144 1163 1182 1218 1224 1237 1271 1345 1348 1366 1367 1376 1379 1388 1390 1400 1416 1429 1430 1435 1435 1448 1450 1468 1485 2860 2898 2917 2940 2957 2969 2981 2989 2993 2997 3014 3019 3099 3109 3114 3129 3138 3145 3154", "structure_Å": "Zr1 0.00 0.00 3.37; C2 0.30 2.12 2.55; H3 1.32 2.13 2.12; H4 -0.41 2.39 1.76; H5 0.27 2.91 3.32; C6 -2.70 0.99 5.60; H7 -2.42 2.05 5.56; H8 -2.22 0.53 6.47; H9 -3.79 0.94 5.77; C10 -2.35 0.29 4.32; C11 -2.13 -1.11 4.14; H12 -2.12 -1.85 4.94; C13 -1.98 -1.37 2.76; H14 -1.81 -2.35 2.31; C15 -2.07 -0.13 2.03; H16 -3.00 -0.22 0.93; C17 -2.30 0.88 3.04; H18 -2.44 1.95 2.84; C19 3.58 -0.64 3.61; H20 3.95 -1.63 3.91; H21 3.36 -0.68 2.53; H22 4.40 0.08 3.75; C23 2.38 -0.24 4.43; C24 1.94 1.08 4.67; H25 2.41 1.98 4.28; C26 0.79 1.04 5.51; H27 0.23 1.90 5.87; C28 0.52 -0.32 5.80; H29 -0.26 -0.70 6.45; C30 1.49 -1.11 5.13; H31 1.57 -2.19 5.18; C32 1.00 -2.84 2.54; H33 0.73 -3.57 1.76; H34 0.33 -2.99 3.40; H35 2.04 -3.03 2.85; O36 0.86 -1.50 2.03; Al(s) -1.43 0.29 0.09; Al(s) 1.05 -1.30 0.16"}}, "notes": ["Zr(CH3O)(MeCp)2(CH3)* is taken as it lands from the gas, with no full bond from its Zr to the slab. A form with one may be much lower, and may be the one in which it lands on another face.", "Whatever has over nine atoms other than H is in a wider cell than the rest. Each energy is taken against its own cell's clean slab.", "In RPBE the reactant lies above the free molecule at this structure, so that method's rates here mean little."], "run_times": ["a search for a fragment's poses with the learned potential PET-MAD (176 atoms): 2,183 s on 16 vCPUs (Intel Xeon).", "a search for a step's saddles with the learned potential PET-MAD (176 atoms): 1,762 s on 16 vCPUs (AMD EPYC).", "rev-vdW-DF2 search for a saddle and its ends in our DFT code, with the learned potential PET-MAD choosing the steps, 2 runs (176 atoms): 2,200 to 3,458 s each on 16 vCPUs (AMD EPYC, Intel Xeon).", "rev-vdW-DF2 relaxation of a slab in our DFT code (140 atoms): 65 s on 16 vCPUs (AMD EPYC).", "rev-vdW-DF2 single point on a slab in our DFT code, with a search for lower electronic states, 3 runs (140 to 176 atoms): 97 to 944 s each on 16 vCPUs (Intel Xeon).", "r²SCAN+rVV10 single point on a slab in our DFT code, with a search for lower electronic states, 2 runs (140 to 176 atoms): 175 to 288 s each on 16 vCPUs (AMD EPYC).", "optB88-vdW single point on a slab in our DFT code, with a search for lower electronic states, 2 runs (140 to 176 atoms): 56 to 145 s each on 16 vCPUs (AMD EPYC, Intel Xeon).", "RPBE single point on a slab in our DFT code, with a search for lower electronic states, 2 runs (140 to 176 atoms): 41 to 57 s each on 16 vCPUs (AMD EPYC).", "searches for saddles and their ends with a learned potential, and not DFT (176 atoms): 37 s on one shared H100.", "rev-vdW-DF2 force constants of an adsorbate by finite differences in our DFT code, 6 runs (176 atoms): 1,308 to 3,656 s each on 16 vCPUs (AMD EPYC, Intel Xeon)."]}